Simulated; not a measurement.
{"formula": "CaZn2", "space_group": "Imma", "property": "the elastic constants, and the bulk, shear and Young's moduli, in a hybrid", "method": {"name": "small strains in a hybrid, starting from the crystal as relaxed in HSEsol", "program": "dft", "run_in": "HSEsol", "as_run": ["The DFT code strained the relaxed crystal in HSEsol. Its stresses are corrected for a coarse k-mesh by runs of r²SCAN. r²SCAN has next to no gap there, so a second coarse mesh checks that correction."], "in_general": "The crystal is strained slightly along each independent direction, in the hybrid that relaxed it and its own magnetic order. Each cell's atoms are relaxed on a coarse k-mesh, and r²SCAN's change of stress on a fine one corrects for that, except in a magnetic or correlated insulator, or where a strain nearly closes r²SCAN's gap. The moduli are Hill's means at 0 K. The DFT code relaxes the crystal and each strained cell's atoms, and gives the stresses. Our own scripts combine them and fit the constants.", "caveats": ["Those differ slightly, which adds to the error of any difference between the runs, and can by itself fail a check."]}, "structure": {"cell": {"a": 4.565, "b": 7.307, "c": 7.475}, "sites": [["Ca", "4e", 0, 0.25, 0.051], ["Zn", "8h", 0, 0.0622, 0.6639]], "relaxed_in": "HSEsol", "starting_structure": "a calculated one from the Materials Project"}, "values": {"bulk_modulus_in_GPa": 48, "shear_modulus_in_GPa": 28, "Young's_modulus_in_GPa": 69}, "notes_on_the_results": {"notes": ["The DFT code strained the relaxed crystal in HSEsol. Its stresses are corrected for a coarse k-mesh by runs of r²SCAN. r²SCAN has next to no gap there, so a second coarse mesh checks that correction.", "Elastic constants in GPa (atoms relaxed under strains of about 2%, x along a and y in the plane of a and b): C₁₁ = 116, C₁₂ = 11.4, C₁₃ = 31.6, C₂₂ = 92.4, C₂₃ = 32.6, C₃₃ = 72.9, C₄₄ = 23.8, C₅₅ = 33.8, C₆₆ = 19.0.", "A polycrystal, by Hill's mean: bulk modulus 47.8 GPa, shear modulus 27.6 GPa, Young's modulus 69.4 GPa, Poisson's ratio 0.26.", "With 192 k-points on the coarse mesh in place of 144, the bulk and shear moduli are 47.8 and 27.0 GPa, and single strains' stiffnesses move by up to 5%.", "Held at HSEsol's lattice and not its own, and with its atoms relaxed, r²SCAN gives a bulk modulus of 48.6 GPa and a shear modulus of 26.4 GPa."], "on_the_method": {"caveats": ["With 192 k-points on the coarse mesh in place of 144, the bulk and shear moduli are 47.8 and 27.0 GPa, and single strains' stiffnesses move by up to 5%."]}}, "run_times": {"this_calculation": ["r²SCAN relaxation in a fixed cell for the elastic constants, 7 runs (6 atoms, 15×15×15 k-mesh): from 62 s (3 steps) to 3.0 min (4 steps) on 16 vCPUs, summing to 15 min.", "HSEsol relaxation in a fixed cell for the elastic constants, 6 runs (6 atoms, 144 k-points): from 1.7 min to 5.3 min (both of those: 3 steps) on 16 vCPUs, summing to 20 min.", "r²SCAN single point for the elastic constants, 12 runs (6 atoms): from 8 s (144 k-points) to 10 s (192 k-points) on 4 vCPUs (AMD EPYC), summing to 1.8 min.", "r²SCAN single point for the elastic constants, 6 runs (6 atoms, 15×15×15 k-mesh): 15 to 33 s each on 16 vCPUs, summing to 2.4 min.", "HSEsol single point for the elastic constants, 6 runs (6 atoms, 192 k-points): 61 s to 2.7 min each on 16 vCPUs, summing to 10 min.", "Together these used 13 vCPU-hours."]}}